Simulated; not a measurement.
{"formula": "CsRbGd2S4", "space_group": "P-6m2", "property": "refractive index and optical absorption", "method": {"name": "r²SCAN+rVV10 by independent particles, moved to HSE06's gap, without excitons, local fields, phonons or spin–orbit coupling", "program": "dft", "known_error": "We have no test on magnets, and in our tests on 54 other crystals with direct gaps over 1.2 eV, it missed the refractive index measured below the gap by 3% on average."}, "notes": ["In a magnet one shift for all transitions is crude, and those within an ion's own shell, which colour many such crystals, are missing. r²SCAN+rVV10 misplaces the f levels of Gd, so the transitions from or to them are unreliable.", "The onsets share the error of HSE06's gap. In our tests on 150 semiconductors to which it gave 1 to 4 eV, HSE06 missed the measured gap by 0.3 eV on average, and was up to about 1 eV too narrow in ionic ones.", "The remaining notes are on the crystal's structure and ground state.", "The gap in r²SCAN+rVV10 is typically 20 to 30% too narrow, by our tests.", "r²SCAN+rVV10 can choose the wrong magnetic order, or give one to a crystal that really has none."], "caution": "Some of these results are doubtful; see the notes after them.", "structure": {"cell": {"a": 4.094, "c": 15.633}, "sites": [["Cs", "1a", 0, 0, 0], ["Rb", "1d", "1/3", "2/3", 0.5], ["Gd", "2i", "2/3", "1/3", 0.2566], ["S", "2g", 0, 0, 0.3516], ["S", "2h", "1/3", "2/3", 0.1616]], "relaxed_in": "r²SCAN+rVV10", "starting_structure": "a calculated one from the Open Quantum Materials Database"}, "values": {"refractive_index_at_long_wavelengths": 2.19, "electronic_permittivity": 4.78, "refractive_index_at_589_nm": 2.29, "refractive_index_at_589_nm_by_polarisation": {"across c": 2.33, "along c": 2.23}, "birefringence_at_long_wavelengths": 0.079, "birefringence_at_589_nm": 0.102, "abbe_number": 14, "onset_of_direct_absorption_at_1_per_μm_eV": 3.62, "onset_above_band_gap_eV": 0.44, "onset_of_direct_absorption_at_10_per_μm_eV": 3.78, "direct_absorption_at_589_nm_per_μm": 0, "efficiency_of_an_ideal_solar_cell_0.5_μm_thick_by_direct_absorption_percent": 1.3}, "ground_state": {"method": "r²SCAN+rVV10", "program": "dft", "energy_above_hull_meV_per_atom": 0, "magnetic_order": "antiferromagnetic"}, "notes_on_the_results": {"notes": ["Every transition is moved up by 0.58 eV, which makes the least direct gap 3.19 eV, as in HSE06. That is also its band gap.", "The transition across r²SCAN+rVV10's least direct gap is weak: its Kane energy 2|p|²/m is 0.21 eV, as a mean over polarisations (0.30 across c and 0.02 along c). That is summed over the 4 transitions within about 0.03 eV of the lowest. The first transition at that point whose mean Kane energy is 1 eV or more lies 0.51 eV higher.", "Direct absorption that is under 1 per μm, but can still matter in a thick piece, begins at the least direct gap of 3.19 eV.", "Some polarisation reaches 1 per μm at 3.36 eV, and at 3.68 eV all of them do, a spread of 0.33 eV. By axis, it is first reached at 3.55 eV across c and 3.68 eV along c.", "Up to 10 eV, the mean ε₂, smoothed by 0.1 eV, has peaks of 5.3 at 4.7 eV and 8.1 at 7.1 eV.", "Sunlight (AM1.5G) offers 1.1 mA/cm² above the band gap of 3.19 eV, of which a film 500 nm thick on a mirror, with no reflection at its front, absorbs 0.5. With only the radiative loss of a perfect absorber with that gap, a film's efficiency would be 1.3%.", "The order of its spins splits polarisations that the given structure makes alike, so the spread of the onsets is unsure, and the birefringence may owe something to that order."]}, "run_times": {"this_property": ["HSE06 single point with band energies (16 atoms, 20 k-points, bands at 5 k-points, spin-polarised): 2.4 min on 16 vCPUs (Intel Xeon).", "r²SCAN+rVV10 single point with independent-particle optics (16 atoms, 200 k-points, 207 bands, k·p interpolation between the k-points, spin-polarised): 5.2 min on 16 vCPUs (Intel Xeon).", "r²SCAN+rVV10 single point with independent-particle optics (16 atoms, 200 k-points, 1 k-point for the optics, 83 empty bands, spin-polarised): 2.4 min on 16 vCPUs (Intel Xeon).", "Together these used 2.7 vCPU-hours."]}}